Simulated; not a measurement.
{"formula": "Ba3Au2Zn3", "space_group": "Cmcm", "property": "plasma frequency and Fermi velocity", "method": {"name": "r²SCAN", "program": "The DFT code and BoltzTraP2 26.3.1", "known_error": "In our tests on 28 metals, its plasma frequencies missed the measured ones by 13% in the median and were mostly too high, most of all in the magnets Fe and FeSn, at 1.7 and 2.6 times the measured."}, "notes": ["BoltzTraP2 interpolated the bands from 574 irreducible k-points. The sums over the Fermi surface are at 300 K, without spin–orbit coupling. The plasma frequency is Drude's, unscreened. All electrons are taken to have one mean free path λ, which isn't calculated. Correlations that make electrons heavier are left out."], "structure": {"cell": {"a": 4.604, "b": 12.019, "c": 17.307}, "sites": [["Ba", "4c", 0, 0.0706, 0.25], ["Ba", "8f", 0, 0.3583, 0.0914], ["Au", "8f", 0, 0.351, 0.6157], ["Zn", "4c", 0, 0.7734, 0.25], ["Zn", "8f", 0, 0.0754, 0.0539]], "relaxed_in": "r²SCAN", "starting_structure": "a calculated one from the Alexandria database"}, "values": {"plasma_frequency_eV": 2.66, "rms_fermi_velocity_1e5_m_per_s": 3.23, "resistivity_times_mean_free_path_1e-16_ohm_m2": 25.7, "lowest_plasma_frequency_eV": 1.93, "highest_plasma_frequency_eV": 3.04, "resistivity_times_mean_free_path_along_best_axis_1e-16_ohm_m2": 19.6, "resistivity_times_mean_free_path_along_worst_axis_1e-16_ohm_m2": 41.8}, "ground_state": {"method": "r²SCAN", "program": "dft", "energy_above_hull_meV_per_atom": 36, "magnetic_order": "none"}, "notes_on_the_results": {"notes": ["The plasma frequency is 3.04 eV along a, 2.89 along c and 1.93 along b, with a root mean square of 2.66. On their own k-mesh, these sums have 0.78 states per eV and atom at the Fermi level.", "The resistivity times λ is 19.6 × 10⁻¹⁶ Ω m² along a, 23.8 along c and 41.8 along b, with a harmonic mean of 25.7."]}, "run_times": {"this_property": ["r²SCAN single point with band energies, 7 runs (16 atoms, 120 k-points): from 18 s (bands at 42 k-points) to 67 s (bands at 320 k-points) on 16 vCPUs (AMD EPYC), summing to 5.3 min.", "BoltzTraP2, band interpolation and Boltzmann transport, 4 runs (16 atoms, 11 bands): from 3 s (42 irreducible k-points) to 4 s (574 irreducible k-points) on 4 vCPUs (AMD EPYC), summing to 13 s.", "Together these used 86 vCPU-minutes."]}}